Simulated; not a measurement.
{"material": "amorphous Al₄₀Si₄₀Ca₂₀ oxide", "nominal_atomic_percent": {"Al": 15.38, "Ca": 7.69, "O": 61.54, "Si": 15.38}, "how_its_cells_were_made": "The learned potential PET-MAD-S 1.6 cooled 6 melts of about 104 atoms (starting temperature 4000 to 4400 K) at 89 to 96 K/ps, with its pressure corrected to DFT's, to 45% of their starting temperature, and then to 300 K in a few ps. VASP, in r²SCAN+rVV10 without spin, then relaxed each glass's atoms and volume at 0 K. Springs kept the hot anions from pairing. So fast a quench leaves more disorder than a real glass has, and the composition may really crystallise or unmix.", "cell": "Number 3 of 6. One cell's values scatter about the glass's.", "atoms_in_the_cell": {"Al": 16, "Ca": 8, "O": 64, "Si": 16}, "structure": {"method": "A learned potential's quench, last relaxed in r²SCAN+rVV10 by our DFT code.", "cubic_cell_side_angstrom": 11.25, "positions_angstrom": {"Al": [[9.46, 6.82, 3.88], [10.84, 7.33, 9.64], [10.09, 0.21, 10.51], [3.26, 3.52, 4.3], [4.19, 9.3, 9.73], [8.38, 3.97, 4.42], [0.8, 9.65, 9.01], [7.99, 9.47, 3.09], [1.38, 7.28, 3.07], [7.65, 8.19, 6.07], [4.76, 2.57, 8.69], [2.1, 7.19, 11.04], [10.27, 2.97, 2.26], [0.56, 0.12, 6.49], [0.25, 4.69, 4.44], [6.94, 5.66, 2.18]], "Ca": [[1.55, 1.36, 9.19], [2.19, 3.0, 1.59], [5.84, 8.21, 0.42], [6.74, 11.11, 8.83], [5.56, 4.94, 6.1], [8.24, 0.05, 5.44], [2.02, 9.94, 0.75], [5.0, 5.01, 11.02]], "O": [[2.6, 10.77, 3.12], [1.85, 5.21, 7.84], [3.79, 3.87, 9.25], [1.4, 1.69, 6.71], [4.52, 11.22, 0.96], [0.46, 10.79, 10.31], [10.1, 11.08, 6.91], [11.19, 4.82, 6.11], [10.46, 1.86, 10.06], [3.7, 1.45, 7.91], [8.99, 7.32, 5.42], [7.53, 6.76, 0.92], [5.78, 9.81, 10.19], [9.87, 5.9, 1.39], [1.47, 7.72, 1.38], [3.46, 0.53, 5.43], [9.65, 7.87, 10.9], [8.78, 2.81, 1.44], [0.56, 11.12, 4.81], [3.58, 3.13, 5.96], [0.5, 6.03, 10.79], [6.05, 3.4, 7.85], [9.04, 8.06, 2.5], [2.92, 6.6, 3.44], [10.65, 6.22, 8.32], [6.59, 1.36, 1.56], [11.18, 6.3, 3.69], [8.06, 5.55, 3.57], [8.58, 3.07, 8.55], [3.27, 10.81, 9.96], [9.08, 10.85, 3.33], [6.4, 7.18, 6.91], [5.85, 6.77, 9.68], [8.05, 9.51, 7.26], [10.99, 1.43, 2.45], [3.54, 8.39, 11.12], [0.15, 3.88, 1.22], [8.95, 10.88, 9.29], [0.24, 10.21, 2.34], [3.54, 4.79, 1.51], [5.19, 0.07, 3.46], [3.47, 2.06, 3.29], [5.38, 6.48, 2.25], [1.66, 3.94, 3.81], [6.53, 4.08, 1.49], [7.82, 3.87, 6.07], [10.06, 3.74, 3.87], [9.71, 4.39, 10.49], [7.4, 2.76, 3.65], [1.28, 8.65, 4.13], [7.35, 1.31, 7.01], [4.55, 4.69, 4.01], [1.43, 10.57, 7.75], [4.42, 8.53, 8.19], [9.51, 11.11, 0.82], [7.33, 9.28, 4.68], [11.2, 3.62, 8.45], [2.85, 1.75, 11.13], [6.73, 9.91, 1.91], [1.21, 8.17, 9.81], [5.28, 1.49, 10.0], [3.07, 6.04, 10.12], [10.48, 8.92, 8.49], [4.32, 5.94, 7.72]], "Si": [[3.68, 0.55, 3.83], [3.17, 5.29, 8.72], [10.75, 5.04, 0.31], [9.07, 7.25, 0.98], [1.16, 10.15, 3.72], [9.42, 10.04, 7.98], [5.35, 7.2, 8.2], [4.03, 5.69, 2.77], [4.06, 0.73, 10.81], [0.24, 5.04, 7.65], [5.81, 0.01, 1.95], [10.23, 0.02, 2.23], [7.3, 2.73, 2.02], [3.0, 1.7, 6.48], [7.52, 2.86, 7.34], [9.94, 3.23, 9.4]]}}, "density": {"method": "The volume that VASP's r²SCAN+rVV10 gave after the learned potential's quench.", "known_error": "It was 4% from the measured density (root mean square) in 45 oxide glasses and dense films.", "g_per_cm3": 2.6}, "thermal_conductivity": {"method": "Calculated by the harmonic theory of Allen and Feldman, in r²SCAN+rVV10 without spin, by our plane-wave PAW DFT code. That relaxed the cell's atoms again at its volume, to 0.003 eV/Å, and found its force constants by perturbation theory, at 500 eV and Γ. They were interpolated to 4×4×4 wavevectors, with the long-ranged forces of the Born charges. A mode's diffusivity sums its couplings to the others by the heat flux, and we gave that sum's delta function a Gaussian's standard deviation of 1.3 meV, which is four spacings of the lower half of the modes. The modes have Bose–Einstein statistics, and the structure is frozen at every temperature. Anharmonicity, the long free paths of sound waves, any electrons' heat and a film's interfaces are left out.", "known_error": "It usually reads low, and it failed its check on films. For about 55 bulk oxide glasses at room temperature, it gave a median 0.8 of the measured value, and 0.65 to 1.1 for eight in ten. About a quarter of those were measured as diffusivities, which we multiplied by our own heat capacities. For 19 oxide and nitride films the median was 0.8 too, but that range was 0.5 to 1.6, and it predicted the changes between one laboratory's films no better than assuming none. In–Zn and In–Ga–Zn oxides read 0.45 to 0.75, and no oxide of Hf or Zr could be checked. Other temperatures are nearly unchecked, and the cold values can be much lower still, as Si₃N₄'s was at 100 K.", "at_300_k_w_per_m_k": 0.925, "along_x_y_and_z_at_300_k_w_per_m_k": [0.879, 0.938, 0.958], "by_temperature_w_per_m_k": {"100 K": 0.441, "150 K": 0.63, "200 K": 0.762, "250 K": 0.856, "300 K": 0.925, "400 K": 1.02, "500 K": 1.07, "600 K": 1.1}}, "dielectric_response": {"method": "Perturbation theory in r²SCAN+rVV10 by our DFT code, on a shifted 2×2×2 mesh, with the ions' part from the harmonic modes at Γ. One soft mode can dominate that part in a cell.", "known_error": "These weren't themselves checked against measurements. In 356 oxide cells both constants were a median 2% above those of a method in VASP, whose static constant erred by about 25% against measured oxides. That one was 1.6 to 1.8 times too high for five of nine films with much La or Zr, and only 0.4 to 0.6 of the four highest measured constants, those of Nb₂O₅, SrTa₂O₆, LaLuO₃ and a bismuth borate.", "electronic_dielectric_constant": 2.47, "static_dielectric_constant": 5.99, "mean_born_charges_e": {"Al": 2.61, "Ca": 2.33, "O": -1.72, "Si": 3.09}}, "run_times": ["r²SCAN+rVV10 relaxation, perturbation theory with a field and Allen–Feldman sums in our DFT code (104 atoms): 490 s on 16 vCPUs (AMD EPYC)."]}